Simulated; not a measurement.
{"material": "amorphous Al₇₁Ca₂₉ oxynitride with 35% N", "family": "silicate glasses and oxynitrides", "design": {"base": "Al", "second": "Ca", "second_percent": 29, "third": null, "third_percent": 0, "fourth": null, "fourth_percent": 0, "nitrogen": 35}, "nominal_atomic_percent": {"Al": 32.97, "Ca": 13.47, "N": 18.75, "O": 34.81}, "method": "One cell of this glass, which learned potentials quenched from the melt and DFT then relaxed. One cell's values scatter about the glass's. Springs kept the hot anions from pairing. So fast a quench leaves more disorder than a real glass has, and the composition may really crystallise or unmix. VASP then calculated the cells in r²SCAN+rVV10 at one k-point, without spin. A cell counts as relaxed if no force is over 0.15 eV/Å. A learned potential proposes how the ions follow a strain or a field, and directions in which it slides are pinned. That can leave one cell's modulus a fifth too high. The moduli are Voigt's averages, an upper bound. Neighbours are counted within 1.32 times the cation's usual distance to its three nearest anions, and their means are over the cations. The mean bond length averages each kind of bond's median. The formation energy is from the elements' crystals and molecules, whose runs had their own cutoff and k-meshes, with no correction. The electrons' responses are plain r²SCAN's. The spectrum is of independent electrons on a finer mesh, with the empty bands raised by HSE06's shift. Tauc's line is fitted where α is 30,000 to 200,000 per cm, and no gap is given where it ends well below the cells' lowest transitions. The index is at 633 nm, from ε∞ in a finite field, with that spectrum's dispersion.", "check_against_measurements": {"summary": "Against measurements on dense films and bulk glasses of oxides and oxynitrides, this method's mean error, and its root-mean-square error in a change, were: density 1% low and 5% (45 cases); Young's modulus 18% low and 21% (29 cases); index 1% high and 3% (34 cases); dielectric constant κ 3% low and 37% (76 cases); Tauc gap 13% low and 23% (31 cases, and 1 with no value). Over amorphous materials of all sorts, they were 1% high and 2% for 50 bond lengths, and 1% high and 13% for 53 coordination numbers. No formation energy or thermal conductivity was compared.", "properties": {"density": {"bar": "met", "least_change_taken_as_resolved": "12%"}, "Young's modulus": {"bar": "missed, with an error in a change of 21% (23% among films), against a bar of 11% and 64% for predicting no change", "least_change_taken_as_resolved": "26%"}, "refractive index": {"bar": "missed, with an error in a change of 4.1% among films, against a bar of 3.5% and 19% for predicting no change", "least_change_taken_as_resolved": "7%"}, "dielectric constant κ": {"bar": "missed, with an error in a change of 37% (45% among films), against a bar of 15% and 90% for predicting no change", "least_change_taken_as_resolved": "45%"}, "Tauc gap": {"bar": "missed, with an error in a change of 23%, against a bar of 9% and 39% for predicting no change", "least_change_taken_as_resolved": "26%"}, "mean bond length": {"bar": "missed, with an error in a change of 2.7% among films, against a bar of 2% and 22% for predicting no change", "least_change_taken_as_resolved": "4%"}, "mean coordination number": {"bar": "missed, with an error in a change of 13% (15% among films), against a bar of 10% and 69% for predicting no change", "least_change_taken_as_resolved": "17%"}}}, "atoms_in_the_cell": {"Al": 32, "Ca": 13, "N": 18, "O": 34}, "density_g_per_cm3": 3.024, "youngs_modulus_gpa": 117.002, "mean_coordination": 4.578, "mean_bond_length_angstrom": 2.046, "formation_energy_ev_per_atom": -2.552, "bulk_modulus_gpa": 99.512, "shear_modulus_gpa": 44.861, "failures": [], "structure_from_the_learned_potential": {"cubic_cell_side_angstrom": 10.633, "positions_angstrom": {"Al": [[6.492, 10.554, 5.587], [9.853, 10.29, 0.865], [5.471, 5.918, 4.87], [9.385, 2.429, 0.408], [4.603, 6.44, 1.952], [5.322, 2.814, 6.054], [3.052, 6.214, 6.557], [3.546, 3.977, 3.895], [9.488, 10.083, 8.648], [1.38, 0.567, 7.169], [1.696, 6.664, 0.956], [9.848, 7.443, 9.649], [10.598, 5.297, 6.693], [4.34, 10.349, 10.556], [6.075, 4.199, 2.339], [0.605, 8.31, 6.695], [5.738, 9.39, 2.632], [6.907, 6.05, 10.252], [6.117, 0.417, 7.965], [2.417, 3.276, 6.461], [0.831, 9.252, 3.365], [9.443, 5.379, 1.103], [7.339, 6.877, 2.552], [2.944, 9.098, 2.07], [1.541, 1.285, 10.447], [8.402, 4.452, 8.941], [5.125, 4.705, 7.877], [0.967, 3.588, 1.943], [3.581, 3.95, 0.89], [3.666, 2.06, 8.832], [9.564, 10.403, 5.571], [4.432, 7.122, 9.56]], "Ca": [[7.971, 0.955, 3.162], [7.227, 8.233, 7.418], [0.855, 1.548, 3.83], [6.548, 1.893, 0.043], [4.267, 1.381, 2.729], [7.109, 9.209, 0.089], [1.771, 9.084, 9.351], [8.815, 2.306, 6.968], [8.779, 4.277, 3.913], [8.916, 7.761, 4.496], [1.045, 5.922, 3.956], [3.744, 9.24, 5.339], [1.919, 5.045, 9.132]], "N": [[1.495, 7.933, 2.236], [3.424, 5.89, 0.567], [7.985, 9.591, 5.522], [9.883, 8.387, 8.052], [0.172, 9.096, 5.051], [4.774, 5.165, 3.346], [5.546, 10.615, 1.273], [4.962, 0.885, 9.269], [6.222, 7.481, 9.455], [4.428, 8.162, 2.521], [6.561, 1.568, 6.535], [1.304, 6.639, 6.769], [8.835, 5.896, 10.062], [4.042, 3.158, 7.446], [0.463, 2.227, 0.87], [2.708, 3.363, 2.408], [6.402, 5.846, 1.39], [3.869, 5.985, 8.205]], "O": [[10.333, 10.318, 2.529], [7.007, 6.524, 4.289], [3.8, 8.705, 10.026], [10.194, 0.436, 7.261], [2.098, 1.125, 8.701], [7.703, 10.407, 8.701], [1.851, 1.68, 5.927], [9.031, 6.341, 2.509], [2.717, 4.691, 5.339], [0.625, 5.231, 1.245], [4.295, 2.582, 4.66], [9.89, 5.801, 5.172], [8.67, 2.778, 9.437], [0.94, 7.071, 10.028], [8.527, 0.886, 0.871], [9.073, 4.605, 7.369], [5.788, 4.64, 6.159], [7.334, 8.631, 2.431], [6.978, 3.02, 3.262], [5.515, 9.734, 6.876], [0.252, 3.725, 3.537], [4.272, 7.037, 5.571], [0.095, 0.043, 9.95], [1.944, 9.525, 7.11], [5.189, 3.26, 1.128], [2.661, 0.019, 0.609], [8.814, 3.779, 1.381], [6.562, 4.626, 9.043], [5.563, 10.445, 4.089], [2.436, 10.217, 3.409], [2.903, 3.009, 10.157], [9.291, 8.771, 0.112], [9.459, 1.405, 4.849], [1.024, 3.948, 7.318]]}}, "structure_relaxed_by_dft": {"cubic_cell_side_angstrom": 10.619, "positions_angstrom": {"Al": [[6.487, 10.545, 5.58], [9.843, 10.265, 0.86], [5.452, 5.922, 4.859], [9.359, 2.417, 0.391], [4.602, 6.432, 1.952], [5.325, 2.817, 6.038], [3.037, 6.209, 6.546], [3.535, 3.969, 3.891], [9.474, 10.076, 8.631], [1.386, 0.566, 7.154], [1.697, 6.647, 0.952], [9.834, 7.433, 9.632], [10.594, 5.28, 6.68], [4.334, 10.333, 10.545], [6.073, 4.196, 2.341], [0.606, 8.296, 6.687], [5.738, 9.383, 2.639], [6.903, 6.046, 10.24], [6.11, 0.428, 7.954], [2.422, 3.264, 6.448], [0.838, 9.237, 3.358], [9.42, 5.357, 1.102], [7.339, 6.881, 2.547], [2.951, 9.07, 2.064], [1.544, 1.296, 10.424], [8.385, 4.442, 8.922], [5.121, 4.706, 7.869], [0.958, 3.579, 1.934], [3.575, 3.94, 0.894], [3.663, 2.061, 8.821], [9.555, 10.388, 5.56], [4.426, 7.112, 9.557]], "Ca": [[7.953, 0.96, 3.155], [7.21, 8.239, 7.425], [0.857, 1.541, 3.822], [6.539, 1.887, 0.052], [4.24, 1.367, 2.732], [7.112, 9.214, 0.105], [1.769, 9.079, 9.337], [8.819, 2.297, 6.954], [8.759, 4.26, 3.927], [8.902, 7.744, 4.51], [1.028, 5.898, 3.925], [3.736, 9.246, 5.338], [1.909, 5.038, 9.12]], "N": [[1.506, 7.905, 2.25], [3.418, 5.873, 0.57], [7.976, 9.573, 5.528], [9.868, 8.376, 8.037], [0.179, 9.081, 5.041], [4.762, 5.156, 3.336], [5.541, 10.603, 1.275], [4.953, 0.882, 9.26], [6.217, 7.483, 9.458], [4.439, 8.149, 2.524], [6.563, 1.57, 6.525], [1.292, 6.623, 6.772], [8.825, 5.884, 10.041], [4.044, 3.16, 7.436], [0.454, 2.244, 0.84], [2.694, 3.347, 2.41], [6.4, 5.842, 1.393], [3.861, 5.983, 8.196]], "O": [[10.338, 10.309, 2.52], [6.988, 6.523, 4.275], [3.777, 8.685, 10.049], [10.192, 0.428, 7.243], [2.094, 1.133, 8.68], [7.69, 10.394, 8.695], [1.861, 1.669, 5.907], [9.025, 6.327, 2.507], [2.701, 4.682, 5.328], [0.617, 5.22, 1.248], [4.283, 2.576, 4.656], [9.878, 5.787, 5.161], [8.645, 2.761, 9.408], [0.942, 7.064, 10.015], [8.516, 0.871, 0.867], [9.072, 4.595, 7.354], [5.772, 4.65, 6.148], [7.341, 8.637, 2.434], [6.963, 3.018, 3.277], [5.5, 9.735, 6.865], [0.23, 3.712, 3.519], [4.238, 7.038, 5.544], [0.091, 0.045, 9.929], [1.946, 9.508, 7.104], [5.187, 3.26, 1.128], [2.658, 0.034, 0.606], [8.766, 3.76, 1.361], [6.551, 4.619, 9.032], [5.564, 10.444, 4.081], [2.441, 10.198, 3.397], [2.902, 2.998, 10.149], [9.285, 8.748, 0.116], [9.448, 1.4, 4.839], [1.026, 3.929, 7.308]]}}, "run_times": ["melt and quench on the learned potential PET-MAD-S 1.6 (with VASP's single points, to correct its pressure), 6 runs (97 to 101 atoms): 5,678 to 6,936 s each on 4 vCPUs (AMD EPYC, Intel Xeon).", "r²SCAN+rVV10 relaxation in VASP, 6 runs (97 to 101 atoms): 196 to 519 s each on 16 vCPUs (AMD EPYC, Intel Xeon).", "r²SCAN response to a field in VASP, 4 runs (97 to 101 atoms): 608 to 1,470 s each on 16 vCPUs (AMD EPYC, Intel Xeon).", "r²SCAN+rVV10 force constants in VASP, 4 runs (97 to 101 atoms): 437 to 808 s each on 16 vCPUs (AMD EPYC, Intel Xeon).", "r²SCAN+rVV10 elastic constants in VASP, 6 runs (97 to 101 atoms): 701 to 1,250 s each on 16 vCPUs (AMD EPYC, Intel Xeon).", "HSE06 levels in VASP, 4 runs (97 to 101 atoms): 143 to 162 s each on 16 vCPUs (AMD EPYC).", "r²SCAN optical spectrum in VASP, 4 runs (97 to 101 atoms): 388 to 668 s each on 16 vCPUs (AMD EPYC, Intel Xeon)."]}